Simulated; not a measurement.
{"formula": "SiC", "space_group": "P6_3mc", "property": "electronic permittivity and Born charges", "method": {"name": "HSE06 perturbation theory, with the ions held, on the structure from r²SCAN", "program": "dft", "known_error": "In our tests of HSE06 on 19 crystals without moments, the electronic permittivity was typically 2% from the measured one, and at worst 35% too low."}, "notes": ["Those differ slightly, which adds to the error of any difference between the runs, and can by itself fail a check.", "The indices and the reflectance, at normal incidence, hold well below the gap and above the vibrations, and the polarisability is by Clausius and Mossotti's relation. A single permittivity is a mean over directions, and the single index and the reflectance follow from the mean electronic permittivity. The principal indices are listed lowest first, and the birefringence is their spread.", "Tensors have x along a and y in the plane of a and b, and a Born tensor is that of the atom at its site's listed position, with a row for each direction of the field. An element's sites are numbered in the structure's order.", "The structure's stability wasn't tested in HSE06.", "The remaining notes are on the crystal's structure and ground state.", "The gap in r²SCAN is typically 20 to 30% too narrow, by our tests."], "caution": "Some of these results are doubtful; see the notes after them.", "structure": {"cell": {"a": 3.078, "c": 40.289}, "sites": [["Si", "2a", 0, 0, 0], ["Si", "2a", 0, 0, 0.125], ["Si", "2a", 0, 0, 0.2501], ["Si", "2b", "1/3", "2/3", 0.0625], ["Si", "2b", "1/3", "2/3", 0.3125], ["Si", "2b", "1/3", "2/3", 0.4376], ["Si", "2b", "1/3", "2/3", 0.6876], ["Si", "2b", "1/3", "2/3", 0.8751], ["C", "2a", 0, 0, 0.0469], ["C", "2a", 0, 0, 0.1719], ["C", "2a", 0, 0, 0.297], ["C", "2b", "1/3", "2/3", 0.1095], ["C", "2b", "1/3", "2/3", 0.3594], ["C", "2b", "1/3", "2/3", 0.4844], ["C", "2b", "1/3", "2/3", 0.7346], ["C", "2b", "1/3", "2/3", 0.9221]], "relaxed_in": "r²SCAN", "starting_structure": "a calculated one from the Materials Project"}, "values": {"electronic_permittivity": 6.43, "refractive_index": 2.54, "principal_refractive_indices": [2.521, 2.521, 2.565], "birefringence": 0.044, "reflectance_below_the_gap": 0.189, "electronic_polarisability_Å3_per_formula_unit": 3.18, "electronic_permittivity_tensor": [[6.35, 0, 0], [0, 6.35, 0], [0, 0, 6.58]], "born_charges_e": [{"site": "Si1", "mean": 2.75, "tensor": [[2.73, 0, 0], [0, 2.73, 0], [0, 0, 2.8]]}, {"site": "Si2", "mean": 2.77, "tensor": [[2.71, 0, 0], [0, 2.71, 0], [0, 0, 2.9]]}, {"site": "Si3", "mean": 2.77, "tensor": [[2.71, 0, 0], [0, 2.71, 0], [0, 0, 2.9]]}, {"site": "Si4", "mean": 2.68, "tensor": [[2.7, 0, 0], [0, 2.7, 0], [0, 0, 2.64]]}, {"site": "Si5", "mean": 2.75, "tensor": [[2.73, 0, 0], [0, 2.73, 0], [0, 0, 2.8]]}, {"site": "Si6", "mean": 2.77, "tensor": [[2.71, 0, 0], [0, 2.71, 0], [0, 0, 2.9]]}, {"site": "Si7", "mean": 2.68, "tensor": [[2.71, 0, 0], [0, 2.71, 0], [0, 0, 2.64]]}, {"site": "Si8", "mean": 2.68, "tensor": [[2.7, 0, 0], [0, 2.7, 0], [0, 0, 2.64]]}, {"site": "C1", "mean": -2.74, "tensor": [[-2.7, 0, 0], [0, -2.7, 0], [0, 0, -2.83]]}, {"site": "C2", "mean": -2.73, "tensor": [[-2.69, 0, 0], [0, -2.69, 0], [0, 0, -2.81]]}, {"site": "C3", "mean": -2.73, "tensor": [[-2.71, 0, 0], [0, -2.71, 0], [0, 0, -2.78]]}, {"site": "C4", "mean": -2.73, "tensor": [[-2.73, 0, 0], [0, -2.73, 0], [0, 0, -2.74]]}, {"site": "C5", "mean": -2.74, "tensor": [[-2.7, 0, 0], [0, -2.7, 0], [0, 0, -2.83]]}, {"site": "C6", "mean": -2.73, "tensor": [[-2.71, 0, 0], [0, -2.71, 0], [0, 0, -2.77]]}, {"site": "C7", "mean": -2.73, "tensor": [[-2.73, 0, 0], [0, -2.73, 0], [0, 0, -2.74]]}, {"site": "C8", "mean": -2.73}]}, "measured": ["Measured on SiC (α): electronic permittivity 6.7 (from n squared).", "Measured on SiC (phase not stated): electronic permittivity 6.5.", "Measured on SiC (3C, F-43m): electronic permittivity 6.52.", "Measured on SiC (hexagonal, P63mc): refractive index 2.68 (single crystal, at 495.9 nm, 298 K).", "Measured on SiC (6H, P63mc): refractive index 2.6894 (at 498 nm).", "Measured on SiC (wurtzite, P63mc): refractive index 2.648 (at 589.5 nm).", "Measured on SiC (phase not stated): size of the birefringence 0.043 (single crystal, at 589 nm).", "Measured on SiC (phase not stated): size of the birefringence 0.043 (visible).", "Measured on SiC (6-layer polytype, P63mc): size of the birefringence 0.043 (at 589 nm, Thibault's sodium-light value)."], "ground_state": {"method": "r²SCAN", "program": "dft", "energy_above_hull_meV_per_atom": 0, "magnetic_order": "none"}, "notes_on_the_results": {"notes": ["The field's k-mesh was a little too coarse. So HSE06's response is corrected by two thirds of the change that r²SCAN shows from that mesh to a converged one, since HSE06's electronic permittivity changed by about that share in our tests. Uncorrected, the mean electronic permittivity is 6.31.", "The remaining notes are on the crystal's structure and ground state.", "One structure of this formula that might lie lower, SiC (a second form in space group R3m, with 98 atoms in its primitive cell), went uncalculated, so the energy above the hull may be too low."]}, "run_times": {"this_property": ["HSE06 single point (32 atoms, 25 k-points): 21 s on 16 vCPUs (AMD EPYC).", "HSE06 DFPT permittivity and Born charges with their ground state (32 atoms, 25 k-points): 5.2 min on 32 vCPUs (AMD EPYC).", "r²SCAN DFPT permittivity and Born charges with their ground state (32 atoms, 25 k-points): 24 s on 16 vCPUs (AMD EPYC).", "r²SCAN DFPT permittivity and Born charges with their ground state (32 atoms, 64 k-points, 64-point k-mesh for the density and further k-points of its own for the field's response): 43 s on 16 vCPUs (AMD EPYC).", "Together these used 3.2 vCPU-hours."]}}